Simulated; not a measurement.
{"formula": "Cs3HoSc2Te6", "space_group": "C2/m", "property": "relaxed structure and formation energy", "method": {"name": "r²SCAN+rVV10", "program": "our DFT code"}, "notes": ["A learned potential took the relaxation's first steps, and DFT finished it. No distortion of lower symmetry was looked for, except any that an order of spins or orbitals brings, so the crystal may be unstable against one.", "The values with spin–orbit coupling rest on a further run, with no atom moved. All the others leave it out. In our tests on six compounds, our DFT code and VASP differed by 0.01 eV per atom on average in the coupling's effect on the formation energy.", "The hull is built from a list of measured and predicted phases of these elements, in the same method. Most of those were relaxed by a learned potential and then loosely by DFT, which in a few left the potential's cell as it was.", "A label such as Cs1 counts that element's sites, in the structure's order.", "The formation energy is relative to bcc Cs, hcp Ho (taken without spin, though weak 5d moments would lower that metal by about 20 meV per atom in r²SCAN with 4f frozen), hcp Sc (ferromagnetic in r²SCAN+rVV10, unlike the real metal; the moments lower that metal by about 40 meV per Sc atom) and trigonal Te.", "Our list of phases has no other structure of this formula, so none was compared.", "Ho is calculated as trivalent, with its 4f electrons held in the core, so their moment and levels are left out. Its PAW file is pslibrary's, regenerated with an added f projector that was set by agreement with VASP.", "Holding 4f in the core leaves false steps in formation energy from one lanthanide to the next. The energy above the hull mostly cancels these steps. A frozen 4f shell overstates the lanthanides' contraction. In our r²SCAN tests against measured cells, insulators' volumes were typically 2% too large with Pr or Nd and 1 to 2% too small with Dy to Tm, against 0.5% too large with Y, La or Lu.", "The gap in r²SCAN+rVV10 is typically 20 to 30% too narrow, by our tests.", "With spin–orbit coupling a gap in r²SCAN+rVV10 is usually too narrow, so it needn't be nearer the real one than the gap without.", "Its values with spin–orbit coupling are our DFT code's without it, plus the changes that VASP finds in r²SCAN, since our DFT code can't add it with our PAW files that hold 4f electrons in the core."], "values": {"formation_energy_eV_per_atom": -1.536, "energy_above_hull_meV_per_atom": 6, "band_gap_eV": 1.21, "gap_is_direct": false, "least_direct_gap_eV": 1.77, "density_g_per_cm3": 5.39, "volume_Å3_per_atom": 36.42, "magnetic_order_without_4f_moments": "none", "formation_energy_with_spin_orbit_eV_per_atom": -1.524, "band_gap_with_spin_orbit_eV": 0.92, "least_direct_gap_with_spin_orbit_eV": 1.48, "dimensions_of_bonding": 3, "is_polar": false, "nearest_neighbours_Å": {"Sc–Te": 2.97, "Ho–Te": 3.06, "Cs–Te": 3.71}, "neighbours": {"Cs1": "6 Te (2 at 3.71 and 4 at 3.77 Å)", "Cs2": "6 Te (2 at 3.73, 2 at 3.76 and 2 at 3.78 Å)", "Ho": "6 Te (2 at 3.06 and 4 at 3.07 Å) [HoTe₆ octahedron, angles 86 to 94°]", "Sc": "6 Te at 2.97 Å [ScTe₆ octahedron, angles 85 to 93°]", "Te1": "2 Sc at 2.97 Å, 1 Ho at 3.06 Å and 3 Cs (1 at 3.71 and 2 at 3.76 Å)", "Te2": "2 Sc at 2.97 Å, 1 Ho at 3.07 Å and 3 Cs (1 at 3.73, 1 at 3.77 and 1 at 3.78 Å)"}, "lowest_mixture_of_other_formulas": [{"formula": "CsScTe2", "space_group": "P6_3/mmc", "share_of_atoms": 0.667, "formation_energy_eV_per_atom": -1.485, "structure_is_from": "Alexandria"}, {"formula": "CsHoTe2", "space_group": "P6_3/mmc", "share_of_atoms": 0.333, "formation_energy_eV_per_atom": -1.654, "structure_is_by_analogy": true}], "energy_above_that_mixture_meV_per_atom": 6}, "structure": {"cell": {"a": 7.569, "b": 13.108, "c": 9.164, "beta": 105.99}, "sites": [["Cs", "2a", 0, 0, 0], ["Cs", "4g", 0, 0.3372, 0], ["Ho", "2d", 0, 0.5, 0.5], ["Sc", "4h", 0, 0.1671, 0.5], ["Te", "4i", 0.2179, 0, 0.6836], ["Te", "8j", 0.2334, 0.3284, 0.6854]], "relaxed_in": "r²SCAN+rVV10", "before_relaxation": {"source": "a calculated one from the Alexandria database", "space_group": "C2/m", "cell": {"a": 7.671, "b": 13.285, "c": 9.224, "beta": 106.11}, "sites": [["Cs", "2a", 0, 0, 0], ["Cs", "4g", 0, 0.3366, 0], ["Ho", "2d", 0, 0.5, 0.5], ["Sc", "4h", 0, 0.167, 0.5], ["Te", "4i", 0.2171, 0, 0.6822], ["Te", "8j", 0.2331, 0.3282, 0.6837]]}}, "notes_on_the_results": {"notes": ["Through its 6 Te, Ho shares edges with 6 Sc. Through its 6 Te, Sc shares edges with 3 Ho and 3 Sc. That count leaves out Cs.", "No moments survive from a start with parallel spins.", "The band gap is indirect, from Γ to the zone-boundary point k = (0.5, 0.5, −0.5). The least direct gap lies at Γ. Here k is in the reciprocal axes of the conventional cell.", "In VASP's r²SCAN, the gap with spin–orbit coupling is 0.95 eV, against 1.23 eV without it. Its band edges weren't searched for again with spin–orbit coupling, so its gap with that may be too wide."], "on_the_method": {"known_error": "On compounds with a large volume per atom in our tests, it missed measured formation enthalpies by 0.06 eV per atom and volumes by 1.7% on average. Its competing phases and elements may have used any of our builds. Put on one zero, their energies agreed within 0.13 meV per atom in nine of ten, but about one magnetic run in fifty ended in another state."}}, "run_times": {"relaxation_and_ground_state": ["The learned potential PET-OMat, first guess at the structure, which DFT may not use (12 atoms): 10 s on 4 vCPUs (AMD EPYC).", "Our DFT code, r²SCAN+rVV10 single point (12 atoms, 3×3×3 k-mesh, spin-polarised): 37 s on 4 vCPUs (Intel Xeon).", "Our DFT code, r²SCAN+rVV10 relaxation, 2 runs (12 atoms): 18 s (3×3×3 k-mesh, 6 steps) and 18 s (100 k-points, 2 steps) on 16 vCPUs (Intel Xeon).", "Our DFT code, r²SCAN+rVV10 single point with band energies, 3 runs (12 atoms, 3×3×3 k-mesh): from 8 s (bands at 30 k-points) to 17 s (bands at 77 k-points) on 16 vCPUs (Intel Xeon), summing to 41 s."]}}